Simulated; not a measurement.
{"formula": "AlCr2VO6", "space_group": "R3", "property": "piezoelectric response", "method": {"name": "r²SCAN+U (U = 1 eV on Cr and 1 eV on V), from the Berry phases and stresses of strained cells, the Born charges and the vibrations at Γ, at 0 K, with those charges from Berry phases, and with the electronic permittivity in HSE06, in its magnetic order", "program": "dft", "known_error": "In our tests of r²SCAN on three crystals like wurtzite, d₃₃ was 2 to 20% from the measured one, and a soft crystal's coefficients, or those whose electrons' and atoms' parts largely cancel, can be much further off; none of those tests was on a magnet."}, "notes": ["Perturbation theory here doesn't take r²SCAN with spin, so the electronic permittivity, on which k² and g rest in part, is HSE06's. In our tests HSE06's electronic permittivity was 5% below the measured one in MnO, and 7 to 25% below PBEsol+U's in four oxides.", "The coefficients are the independent ones of one domain, in Voigt's notation, with x along a and y in the plane of a and b. e is for a held strain, and d for a free crystal. Both change sign in the inverted crystal.", "The remaining notes are on the crystal's structure and ground state.", "In our tests on oxides, the gap in r²SCAN with a U missed measured ones by 0.5 eV on average, and was about as often too wide as too narrow.", "r²SCAN+U can choose the wrong magnetic order, or give one to a crystal that really has none."], "caution": "Some of these results are doubtful; see the notes after them.", "values": {"largest_longitudinal_e_C_per_m2": 0.32, "largest_longitudinal_d_pC_per_N": 1.1, "largest_shear_d_pC_per_N": 2.2, "size_of_hydrostatic_d_pC_per_N": 1.5, "largest_longitudinal_g_mV_m_per_N": 10.6, "largest_thickness_coupling_k2_percent": 0.2, "largest_shear_thickness_coupling_k2_percent": 0.5, "largest_clamped_film_e31f_C_per_m2": 0.48, "largest_harvesting_figure_GPa": 2.1, "e_C_per_m2": {"e11": 0.23, "e14": 0.04, "e15": 0.07, "e22": -0.12, "e31": -0.45, "e33": -0.17}, "d_pC_per_N": {"d11": 1.0, "d14": 0.5, "d15": 0.4, "d22": -0.5, "d31": -0.9, "d33": 0.3}, "elastic_constants_GPa": {"C11": 397, "C12": 154, "C13": 160, "C33": 385, "C44": 130, "C14": -4.2, "C15": 8.9}}, "structure": {"cell": {"a": 4.936, "c": 13.55}, "sites": [["Al", "3a", 0, 0, 0], ["Cr", "3a", 0, 0, 0.1987], ["Cr", "3a", 0, 0, 0.6984], ["V", "3a", 0, 0, 0.4999], ["O", "9b", -0.0002, 0.7016, 0.0981], ["O", "9b", 0.0133, 0.3603, 0.2693]], "relaxed_in": "r²SCAN+U (U = 1 eV on Cr and 1 eV on V)", "starting_structure": "a calculated one from the Alexandria database"}, "ground_state": {"method": "r²SCAN+U", "program": "dft", "energy_above_hull_meV_per_atom": 17, "magnetic_order": "ferrimagnetic", "kind_of_order_is_decided_in_this_method": false}, "notes_on_the_results": {"notes": ["The longitudinal e is largest in size along (x, y, z) = (0.34, 0.87, 0.36), at −0.32 C/m². Of that, +0.01 comes from the electrons with the atoms held, and −0.33 from the atoms' shifts, to which the vibration at 530 cm⁻¹ (81% O and 11% Al, by kinetic energy) gives −0.42.", "A plate's most nearly longitudinal thickness vibration has a coupling k² of up to 0.2%, with the plate's normal along (x, y, z) = (0.35, 0.87, 0.33). Along it, the static permittivity with the cell held is 11.8, and the stiffness against stretching is 394 GPa. A shear thickness vibration's k² is up to 0.5%, with the normal along (x, y, z) = (−0.03, 0.88, 0.47). Its motion is along (x, y, z) = (0.80, 0.34, −0.50), with an e of 0.25 C/m² in size and a stiffness at zero field of 121 GPa. The static permittivity along that normal is 11.9.", "In a film that its substrate holds in the plane, the transverse coefficient e₃₁,f, which is the charge on its faces for a stretch in the plane, is up to 0.48 C/m² in size, with the film's normal along (x, y, z) = (0.68, 0.12, 0.72). With that normal, e₃₁,f is −0.48 C/m² for a stretch along (x, y, z) = (−0.11, 0.99, −0.06), against −0.15 for one across that. Of the −0.48, −0.15 comes from the electrons with the atoms held, and −0.33 from the atoms' shifts, to which the vibration at 530 cm⁻¹ (81% O and 11% Al, by kinetic energy) gives −0.24. The harvesting figure e₃₁,f²/ε is up to 2.1 GPa, with the normal along (x, y, z) = (0.71, 0.13, 0.69), where the film's relative permittivity is 12.0.", "In size, the largest longitudinal d is 1.1 pC/N, along (x, y, z) = (0.35, 0.93, 0.14). The largest voltage coefficient g of a plate with electrodes on its faces, which is d over the free crystal's permittivity, both along its normal, is 10.6 mV m/N, along (x, y, z) = (0.35, 0.93, 0.14). The largest shear coefficient of any cut is 2.2 pC/N in size, with the field along (x, y, z) = (−0.15, 0.98, 0.12), and the shear in a plane that contains the field. The hydrostatic coefficient, which is the polarisation that an equal pressure on all sides gives, is 1.5 pC/N in size. For a field along the polar axis, in whichever sense gives the larger result, the least of the three principal strain coefficients is −0.3 pC/N. That is no further from zero than its error of 0.8 pC/N, so its sign isn't settled.", "For comparison, the crystal was relaxed again and calculated wholly in PBEsol, with a U of 2.8 eV on Cr and 2.4 eV on V. Its volume there is 0.4% smaller. Its gap on the k-mesh is then 1.58 eV. That gives a largest longitudinal e of 0.28 C/m² and d of 1.1 pC/N. That relaxation, and any run in PBEsol with phonons or Berry phases, count in this record's times, but not in its values.", "The remaining notes are on the crystal's structure and ground state.", "The magnetic order is undecided, since the lowest states are too close to rank with confidence.", "The gap depends on the order: in r²SCAN+U and on the same k-points, another state, with opposed spins and no net moment, has a gap that is 0.08 eV narrower."]}, "run_times": {"this_property": ["r²SCAN+U finite-difference Γ-point phonons with their ground state (10 atoms, 196 k-points, spin-polarised): 3.2 min on 16 vCPUs (Intel Xeon).", "r²SCAN+U single point with Berry-phase polarisation, 2 runs (10 atoms, spin-polarised): 27 s (6×6×6 k-mesh) and 39 s (7×7×7 k-mesh) on 4 vCPUs (Intel Xeon).", "r²SCAN+U single point with Berry-phase polarisation, 24 runs (10 atoms, spin-polarised): from 15 s to 36 s (both of those: 6×6×6 k-mesh) on 16 vCPUs, summing to 9.0 min.", "HSE06 single point (10 atoms, 4×4×4 k-mesh, spin-polarised): 32 s on 16 vCPUs (Intel Xeon).", "HSE06 DFPT permittivity and Born charges with their ground state (10 atoms, 4×4×4 k-mesh, further k-points of its own for the field's response, spin-polarised): 2.7 min on 16 vCPUs (Intel Xeon).", "PBEsol+U single point, 5 runs (10 atoms, spin-polarised): from 4 s (4×4×4 k-mesh, light settings) to 13 s (432 k-points) on 4 vCPUs (AMD EPYC), summing to 38 s.", "PBEsol+U search for the lowest filling of the orbitals, 2 runs (10 atoms, 3×3×3 k-mesh, spin-polarised, light settings): 3 to 14 s each on 4 vCPUs (AMD EPYC).", "PBEsol+U relaxation (10 atoms, 100 k-points, spin-polarised, 5 steps): 16 s on 4 vCPUs (AMD EPYC).", "PBEsol+U single point with band energies (10 atoms, 432 k-points, bands at 141 k-points, spin-polarised): 12 s on 16 vCPUs (AMD EPYC).", "PBEsol+U single point with band energies, 2 runs (10 atoms, 432 k-points, spin-polarised): 20 s (bands at 19 k-points) and 30 s (bands at 57 k-points) on 4 vCPUs (AMD EPYC).", "PBEsol+U DFPT Γ-point phonons, permittivity and Born charges with their ground state (10 atoms, 196 k-points, further k-points of its own for the field's response, spin-polarised): 57 s on 16 vCPUs (Intel Xeon).", "PBEsol+U single point with Berry-phase polarisation (10 atoms, 7×7×7 k-mesh, spin-polarised): 19 s on 4 vCPUs (Intel Xeon).", "PBEsol+U single point with Berry-phase polarisation, 4 runs (10 atoms, 7×7×7 k-mesh, spin-polarised): 12 to 20 s each on 16 vCPUs (Intel Xeon), summing to 71 s.", "Together these used 5.0 vCPU-hours."]}}